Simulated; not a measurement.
{"film": "amorphous InGaZnO₄ of low density (5.53 g/cm³)", "defect": "one added H", "series": "Added H atoms in amorphous InGaZnO₄ of low density (5.53 g/cm³), from site to site", "method": "Plane-wave PAW DFT in our DFT code, at the one k-point (¼, ¼, ¼) and at the film's own fixed lattice. r²SCAN found the structures, with the middle of a smooth cutoff at 330 eV in the searches and then at 540 eV. HSE06, DD-PBE0 and HISS are single points at those structures, at 510 eV. DD-PBE0 has 1/ε∞ = 0.292 of exact exchange, by the film's calculated ε∞, and HISS is a double range-separated hybrid. An even number of electrons was relaxed without spin, and then tested for a lower magnetic state in r²SCAN, but in the hybrids only at saddles with a narrow gap. \"HSE06, relaxed\" is no single point, but has each structure converged again in HSE06. At each charge DFT relaxed starting structures about the site, and for a full shell that stayed there a learned potential proposed more. The lowest form at the site was taken, which needn't be the lowest in the cell. Where hops were searched, it then settled, step by step, into any lower minimum that it reaches with its electrons kept, either over less than 0.2 eV or, if that minimum is no hop away, by a way no higher than its lowest hop. Values are for the settled form unless they say otherwise. H was searched throughout one sphere, of radius 3.5 Å about an O, so its forms lie at different places. At +1 it's a hydroxyl. At −1 it was searched as H⁻ on metal, and separately as a hydroxyl beside two electrons that metals trap within 4.2 Å of the H, and a level takes the lower of those in each method unless it says otherwise. That second search mostly began by drawing two metals together as the O between them made way. It had no learned potential, hops or settling, so how fast its form arises is unknown, and charge 0 wasn't started from it. A formation energy has the Fermi level at the conduction edge, counts O from ½O₂ and H from ½H₂ at rest, and has Kumagai and Oba's correction for a charge's images. A level (q/q′) is the Fermi level at which those charges tie. Levels are counted from the same method's conduction edge in the perfect cell, with its atoms at rest, so a negative one is in the gap and a positive one in the band. That edge is at Γ, from a 2×2×2 mesh. Electrons that spread over more than a quarter of the atoms are the band's, and give no value. Atoms' shares and charges, lengths and harmonic wavenumbers are r²SCAN's. A free energy adds the ideal gas and three modes for each atom that comes or goes, and no other change in the film's vibrations or edges. To see whether the glass itself had relaxed, each full shell's form was undone, with any missing O put back in the best of up to 25 holes. A form one hop away wasn't, and may include such a gain. It's the end of one of the lowest few hops, and others may end lower. In, Ga and Zn count as bonded to O within 2.65, 2.35 and 2.5 Å, and to H within 2.45, 2.2 and 2.25. A bond to O is broken or made if it passes that by 0.15 Å on both sides. Coordinates are in Å from the O, the vacant site, the H or the middle of two H.", "film's_making": "The film is modelled by 8 cubic, periodic and stoichiometric cells of 168 atoms, with no surface and no hydrogen of their own. A learned potential cooled each from a melt, at 10 K/ps from 1,900 to 700 K, in a swollen box that it then released, which left it less dense, with wider voids. r²SCAN relaxed the cells to zero pressure, though a cube keeps a shear stress of about 1 GPa, and aged them: it put a vacancy (neutral, and +2) or a proton at each O, or a hydride beside each metal atom, relaxed, undid that and relaxed again, and kept any form that was over 0.04 eV lower with no O–O or metal–metal bond. A wider search can still find lower ones. A sputtered or ALD film isn't made so, and its structure may differ.", "known_errors": "At 34 sites r²SCAN's search was repeated with twice the effort and another seed. Of their 60 forms, 49 kept their energy within 0.05 eV. Seven came out lower, by up to 0.4 eV (about 30% of r²SCAN's gap), and four higher, by up to 0.75. Forms in five compositions were relaxed again in cells eight times as large, in r²SCAN at the lower cutoff and with no new search. Some bare vacancies then gave their electrons to the band, and fell by 0.4 to 1.5 eV (30% of r²SCAN's gap or more), so the small cell can hold forms that a film wouldn't. They were all three neutral ones whose filled level lay within 0.3 eV of the conduction edge, three of 13 from there to 0.7, and seven of nine at +1 within 0.6, but none of 13 deeper forms. With electrons kept at the defect, 39 levels moved by 0.05 eV (root mean square; 4% of that gap), and 81 formation energies by 0.06, but 20 others, in which more than five atoms move over 0.5 Å, by 0.18 (15%). At the same structures, 16 r²SCAN levels differed in VASP by 0.04 eV, and 40 formation energies by 0.07 (root mean squares; 3 and 5% of the gap). From each method's conduction edge, 29 levels lay on average 0.57 eV higher in r²SCAN than in the RPA with G₀W₀'s edge, and 0.40 higher in HSE06 (19 and 14% of G₀W₀'s gap). DD-PBE0's and HISS's differed from the RPA's by 2 and 5% of it (root mean squares), though their gaps are 17% wider. Those tests were made before the hydroxyl was searched at −1. With about twice the starts its energy stayed within 0.05 eV at 17 of 24 sites, fell at six, by up to 0.3 eV (about 25% of r²SCAN's gap), and rose at one, by 0.4. A site then also starts from the whole cell's other minima, which lowered about one in eight, by a median of 0.3 eV and up to 1.2. Others may be missed by as much. In cells eight times as large, 20 forms with two electrons trapped beside one H were relaxed again too. Five of the nine whose filled level lay over r²SCAN's conduction edge or within 0.3 eV of it gave them to the band, but none of 11 deeper ones. With their electrons kept, their levels moved by 0.05 eV (root mean square; 3% of r²SCAN's gap). With the hydroxyl, 13 r²SCAN levels differed in VASP by 0.02 eV (2% of the gap), and 11 lay on average 0.57 eV over the RPA's, HSE06's 0.36 over, DD-PBE0's 0.04 under and HISS's 0.06 over (19, 12, 1 and 2% of G₀W₀'s gap). The correction for images puts its whole charge at the H, which by a model of two point charges lowers its level by about 0.02 eV.", "lab_check": "We found no measured thermodynamic level or formation energy of this defect in an amorphous film, so those and their trends with composition are unchecked. r²SCAN and HSE06 make H a shallow donor in crystalline ZnO, In₂O₃ and β-Ga₂O₃, as H or muonium is observed to be, while DD-PBE0 and HISS put its (+1/−1) level 0.3 eV under β-Ga₂O₃'s conduction edge. In dense amorphous InGaZnO₄ each method makes the lowest H⁺ stabler than the lowest H⁻ up to the conduction edge, in all eight cells, and in HSE06 no neutral atom was stable at any of 58 sites, as measured carriers and muons imply. A hydroxyl beside two trapped electrons, which was searched after that check, is stabler than the cell's lowest H⁺ at the edge in one of them in DD-PBE0 and HISS, and in none in r²SCAN or HSE06. With no bar set, H⁻'s filled level there (at the 50 or so sites where it stood out from the valence band) was on average 27% shallower in HSE06 than a measured state that grows with H but may be OH's, and 3 to 6% deeper in HISS and DD-PBE0. Five of hydrogen's harmonic wavenumbers in crystalline ZnO and In₂O₃ were 5.3% from measured ones in r²SCAN (root mean square, with the stretches' anharmonicity taken out), which just misses our bar of 5%. HSE06's gap of amorphous InGaZnO₄ is 21% under measured ones, and DD-PBE0's and HISS's are 8 to 9% over.", "cell": {"atoms": "In24 Ga24 Zn24 O96", "side_Å": 13.19, "film's_density_g/cm³": 5.53}, "site": "cell 8, site 88, an O that was chosen at random, apart from its cell's others", "cell's_gap_eV": {"r²SCAN": 1.25, "HSE06": 2.37, "DD-PBE0": 3.49, "HISS": 3.29, "HSE06, relaxed": 2.42}, "calculated_static_permittivity_in_the_correction": 11.0, "charges": [{"charge": "+1", "starting_structures": "51, of which 9 went to another place or bonding", "hydrogen_is": "a hydroxyl", "hydrogen": [{"nearest_O_Å": 0.986, "next_O_Å": 1.96, "between_those_O_Å": 2.88, "nearest_O's_metals": "Ga at 1.94 Å (4 O), Zn at 2.08 Å (4 O), Zn at 2.11 Å (4 O)", "Bader_charge_e": 0.62}], "from_the_chosen_site_Å": 3.01, "film's_change": {"furthest_move": "O by 0.30 Å"}, "atoms_within_3.5_Å_xyz": "H 0.00 0.00 0.00; O 0.31 0.93 0.06; O -1.11 -1.53 0.50; Zn -0.53 1.53 1.91; Ga 2.14 1.21 -0.52; Zn -0.83 2.01 -1.31; Ga -0.17 -1.70 2.03; O 0.35 -0.01 2.90; Zn -0.67 -2.78 -1.00; O 1.53 -2.16 1.56; O -0.47 1.04 -2.93; O -2.33 0.72 1.99; O 3.12 -0.05 0.40; O 2.28 1.18 -2.31", "H's_wavenumbers_cm⁻¹": [3350, 982, 952], "formation_energy_eV": {"r²SCAN": -0.38, "HSE06": -0.18, "DD-PBE0": 0.28, "HISS": 0.17, "HSE06, relaxed": -0.15}, "of_which_the_images'_correction_in_r²SCAN_eV": 0.14, "to_add_for_a_free_energy_eV": {"for its H, against 0.05 bar of H₂": {"100 °C": 0.45}}}, {"charge": "0", "searched_without": "any start from the hydroxyl beside trapped electrons, which with one electron may be a form too, and the lowest", "starting_structures": "2, of which 1 trapped their charge elsewhere in the film and 1 gave electrons to the conduction band", "no_form": "r²SCAN found none here, and the hybrids weren't tried."}, {"charge": "−1", "searched_as": "H⁻ on metal", "starting_structures": "45, of which 7 went to another place or bonding", "hydrogen_is": "H on metal", "hydrogen": [{"nearest_O_Å": 2.658, "its_metals": "In at 1.81 Å (4 O), In at 2.06 Å (5 O)", "Bader_charge_e": -0.44}], "from_the_chosen_site_Å": 3.39, "film's_change": {"furthest_move": "In by 0.97 Å", "move_over_0.5_Å": "1 In", "bonds_broken": "1 In–O"}, "atoms_within_3.5_Å_xyz": "H 0.00 0.00 0.00; In -1.39 1.16 -0.03; In 1.03 -1.12 -1.39; O 1.31 0.73 -2.20; O -2.02 0.36 1.81; O -0.90 -0.98 -2.40; O 1.78 1.59 1.60; O 2.49 -1.52 0.17; Zn -0.18 -0.77 2.83; O -0.46 -2.40 1.93; O -3.10 0.14 -0.82; O -1.43 2.22 -1.98; O -0.94 3.17 0.47; O 0.73 -3.20 -0.81; In -0.44 0.87 -3.31; In 3.05 -0.08 1.61", "H's_wavenumbers_cm⁻¹": [1507, 834, 571], "highest_filled_Kohn–Sham_level_with_over_8%_on_H,_where_near_or_over_the_valence_edge_eV": {"HSE06": -2.37, "DD-PBE0": -3.46, "HISS": -3.23, "HSE06, relaxed": -2.43}, "formation_energy_eV": {"r²SCAN": 0.66, "HSE06": 0.45, "DD-PBE0": -0.03, "HISS": 0.04, "HSE06, relaxed": 0.41}, "of_which_the_images'_correction_in_r²SCAN_eV": 0.13, "to_add_for_a_free_energy_eV": {"for its H, against 0.05 bar of H₂": {"100 °C": 0.29, "250 °C": 0.41}}}, {"charge": "−1", "searched_as": "a hydroxyl beside two trapped electrons", "starting_structures": "93, of which 21 gave electrons to the conduction band, 24 went to another place or bonding and 3 trapped their charge elsewhere in the film", "hydrogen_is": "a hydroxyl", "hydrogen": [{"nearest_O_Å": 0.982, "next_O_Å": 1.89, "between_those_O_Å": 2.78, "nearest_O's_metals": "In at 2.13 Å (5 O), In at 2.16 Å (6 O)", "Bader_charge_e": 0.6}], "trapped_electrons": {"of_the_highest_filled_level": "In with 3 O has 20% (and gains 0.56 e), In with 4 O has 18% (and gains 0.53 e)", "closest_of_those_metals": "In–In at 2.81 Å, against 3.29 in the perfect film"}, "from_the_chosen_site_Å": 3.34, "film's_change": {"furthest_move": "O by 2.85 Å", "move_over_0.5_Å": "1 O, 1 Zn and 1 In", "bonds_broken": "3 In–O and 1 Zn–O", "bonds_made": "2 In–O and 1 Zn–O"}, "atoms_within_3.5_Å_xyz": "H 0.00 0.00 0.00; O 0.47 0.73 -0.45; O 0.03 -1.45 1.20; Zn 0.49 0.05 2.27; O -1.72 1.39 1.01; In -1.05 2.18 -0.77; In 1.59 -0.18 -2.06; In 1.95 -2.19 0.72; O 1.30 -2.28 -1.52; O -0.37 -0.09 -3.13; O 3.06 -0.60 -0.47; O -2.64 1.06 -1.62; O 2.39 -0.57 2.34; O -2.01 -1.95 -1.95; Ga -0.35 -2.69 -2.18; Ga -2.15 -0.30 -2.75", "H's_wavenumbers_cm⁻¹": [3402, 1022, 894], "trapped_electrons'_Kohn–Sham_level_eV": {"r²SCAN": -0.62, "HSE06": -1.26, "DD-PBE0": -2.24, "HISS": -1.8, "HSE06, relaxed": -1.3}, "formation_energy_eV": {"r²SCAN": -0.07, "HSE06": -0.34, "DD-PBE0": -0.81, "HISS": -0.65, "HSE06, relaxed": -0.36}, "of_which_the_images'_correction_in_r²SCAN_eV": 0.13, "to_add_for_a_free_energy_eV": {"for its H, against 0.05 bar of H₂": {"100 °C": 0.45}}, "relaxed_at_+1,_in_r²SCAN_at_the_lower_cutoff": {"over_the_form_given_at_+1_eV": 0.28, "film's_furthest_atom_from_its_first_place_Å": 3.05}}], "level_(+1/−1)_from_the_conduction_edge_eV": {"r²SCAN": 0.16, "HSE06": -0.08, "DD-PBE0": -0.54, "HISS": -0.41, "HSE06, relaxed": -0.1}, "that_level_with_each_form_at_−1_eV": {"searched as H⁻ on metal": {"r²SCAN": 0.52, "HSE06": 0.31, "DD-PBE0": -0.16, "HISS": -0.07, "HSE06, relaxed": 0.28}, "searched as a hydroxyl beside two trapped electrons": {"r²SCAN": 0.16, "HSE06": -0.08, "DD-PBE0": -0.54, "HISS": -0.41, "HSE06, relaxed": -0.1}}, "stable_charge_at_the_conduction_edge,_before_any_hop": {"r²SCAN": "+1", "HSE06": "−1", "DD-PBE0": "−1", "HISS": "−1", "HSE06, relaxed": "−1"}, "those_methods_agree_on_it": false, "notes": ["In the second form at −1, the film doesn't go back once the defect is undone, but in r²SCAN stays 0.94 eV over where it began."], "note_on_the_runs": "A run of rough relaxations has up to four, with the time of all and the steps of the longest.", "run_times": ["rough r²SCAN relaxations of a search, in our DFT code, 30 runs (168 to 169 atoms): 42 to 556 s each on 8 vCPUs (AMD EPYC).", "relaxations with a learned potential, and not DFT, 2 runs (169 atoms): 4 to 6 s each on one shared H100.", "r²SCAN relaxation and single point, in our DFT code, 5 runs (168 to 169 atoms): 220 to 603 s each on 8 vCPUs (AMD EPYC, Intel Xeon).", "single points in HSE06, DD-PBE0, HISS, with the search for lower states, in our DFT code, 3 runs (168 to 169 atoms): 45 to 68 s each on one H200.", "HSE06 relaxation and single point, in our DFT code, 3 runs (168 to 169 atoms): 30 to 37 s each on one H200.", "r²SCAN force constants by finite differences, in our DFT code, 3 runs (169 atoms): 219 to 546 s each on 8 vCPUs (AMD EPYC, Intel Xeon).", "the molecule H₂ in each method, in our DFT code (2 atoms): 53 s on one H200.", "rough r²SCAN relaxations of a search, in our DFT code, 26 runs (168 to 169 atoms): 195 to 2,822 s each on 4 vCPUs (AMD EPYC, Intel Xeon).", "single points in HSE06, DD-PBE0, HISS, with the search for lower states, in our DFT code (169 atoms): 54 s on one H100.", "HSE06 relaxation and single point, in our DFT code (169 atoms): 26 s on one H100.", "single points in r²SCAN, HSE06, DD-PBE0, HISS, with the search for lower states, in our DFT code (168 atoms): 132 s on one H200.", "single points in HSE06, with the search for lower states, in our DFT code (168 atoms): 52 s on one H200."]}